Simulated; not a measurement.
{"property": "adsorption energy", "adsorbate": "Ti(OiPr)4", "adsorbate_name": "tetraisopropoxotitanium", "adsorbate_formula": "C12H28O4Ti", "surface": "Ru(0001), with a quarter layer of O in hcp hollows (2×2)", "series": ["Adsorption of compounds of Ti on Ru(0001), with a quarter layer of O in hcp hollows (2×2), changing the ligands", "Adsorption of Ti(OiPr)4 on metals with adsorbed O, changing the metal, with its usual cover of O", "Adsorption of Ti(OiPr)4 on the metals, nitrides and oxides that meet in selective deposition, changing the surface", "Adsorption of Ti(OiPr)4 on Ru(0001), changing how the surface is ended"], "definition": "The energy of the slab with one adsorbate, less those of the relaxed clean slab and the free adsorbate, so that a negative one means binding. It has no zero-point, thermal or spin–orbit term.", "method": "Plane-wave PAW DFT, with a dipole correction and Gaussian smearing of 0.2 eV, extrapolated to none. r²SCAN+rVV10 relaxed the slabs at a cutoff of 570 eV with a shifted 2×2 mesh, and their energies are single points with a shifted 3×3 mesh. rev-vdW-DF2 and vdW-DF2 each relaxed the lowest structure and its references again, with no search of its own (so a looser form may be lower in it) and with the slab scaled to its own lattice, at 510 eV (570 for vdW-DF2). The free adsorbate is in a box, at Γ with 0.01 eV of smearing, relaxed from a conformer that the learned potential OrbMol chose. The DFT code's cutoffs are the middle of a smooth edge, and its single points have its search for lower electronic states. The slab's runs have no spin, and that with the adsorbate was tested for a magnetic state.", "slab": "The slab was cut from the bulk crystal, with 4 atomic layers. The lowest 2 are held at the bulk's places. Its pattern was then repeated in a wider cell. Its cell has 112 Ru and 7 O, and one adsorbate on one side, which is 0.57 per nm².", "search": "The learned potential PET-MAD with D3 and another learned potential proposed poses from 240 starts and 48 further moves. DFT took a few steps in 10 trials, and went on to relax 4. The search was for the whole molecule, and didn't look for its reactions, whose products may lie much lower. Starts were put in contact, so a barrier may lie between the gas and a structure here.", "known_errors": "This sort of face wasn't checked against measurements. On others r²SCAN+rVV10 mostly bound small adsorbates too strongly, with mean errors of 23% for atoms, radicals and CO on bare metals, 31% for other molecules there and 41% on bare conducting compounds. Against the RPA on its own structures, on Cu, Ru, Mo and TiN, r²SCAN+rVV10 bound molecules more strongly by 0.42 eV on average (44%, in 38 cases), and atoms and radicals by 0.45 eV (12%, in 17). rev-vdW-DF2 did so by 21% and 13%. In 70 random cases, two searches that were at least as thorough as this one differed by over 0.05 eV in five (by up to 1.2 eV, or about 50%), and in a sixth only one of them found a minimum with the molecule whole. So a lower structure is missed in a few per cent or more. In 25 cases, 1.3 to 2 times the area moved the energy by 0.02 eV on average (1%), and 0.19 at most. On ten metallic faces two more held layers moved CO's and O's energies by 0.06 eV on average (2%), and by 0.13 at most.", "adsorption_energy_eV": {"r²SCAN+rVV10": -2.71, "rev-vdW-DF2": -2.08, "vdW-DF2": -1.36}, "agreement": "The 3 functionals agree on the sign. They span 1.35 eV, or 50% of r²SCAN+rVV10's value.", "log10_of_the_desorption_rate_per_s": {"about": "Only an estimate, which takes the binding energy for the barrier. Its prefactor of 1e16 per second is assumed, and could be off by two or three powers of ten. Each 0.1 eV of error in the energy is about another, and r²SCAN+rVV10 mostly binds too strongly, so the true rate is probably higher, and may lie outside the range. A reaction may come first.", "150 °C": {"r²SCAN+rVV10": -16, "range_over_the_functionals": [-16, 0]}, "300 °C": {"r²SCAN+rVV10": -8, "range_over_the_functionals": [-8, 4]}}, "in_r²SCAN+rVV10": {"geometry": {"about": "A bond here is a distance within 0.4 Å of the sum of two covalent radii, or 0.3 Å with H.", "binding": "Its Ti is bonded to 1 O of the surface; 2 of its O are each bonded to 1 Ru of the surface; 2 of its H are each bonded to 1 Ru of the surface.", "bonds_to_the_surface": {"adsorbate Ti (which had bonds to 4 O) to surface O (which had bonds to 3 Ru)": {"ang": [2.02], "bond_index_ICOBI": [0.53]}, "adsorbate O (which had bonds to 1 C and 1 Ti) to surface Ru": {"ang": [2.1], "bond_index_ICOBI": [0.35]}, "adsorbate O (which had bonds to 1 C and 1 Ti) to surface Ru (which had 1 O among its neighbours)": {"ang": [2.28], "bond_index_ICOBI": [0.23]}, "adsorbate H (which had bonds to 1 C) to surface Ru": {"ang": [1.93, 1.96], "bond_index_ICOBI": [0.1, 0.07]}}, "height_of_its_lowest_O_over_the_outermost_O_ang": 0.9, "its_most_changed_bonds_free_and_adsorbed_ang": {"Ti–O": [[1.806, 2.035], [1.796, 1.972], [1.814, 1.841], [1.801, 1.805]], "C–H": [[1.099, 1.16], [1.09, 1.125], [1.093, 1.088], [1.092, 1.089]], "C–O": [[1.413, 1.371], [1.413, 1.449], [1.41, 1.44], [1.412, 1.416]]}, "largest_move_in_the_slab_but_for_H_ang": {"O": 0.25}, "shortest_distance_to_its_periodic_images_ang": 4.91}, "parts_of_the_energy_eV": {"straining_the_slab": 0.61, "straining_the_adsorbate": 2.65, "between_its_periodic_images_without_the_slab": -0.02, "joining_the_two_in_those_shapes": -5.95}, "rVV10's_term_within_the_whole_eV": -1.54, "bader_charges_e": {"net_on_the_adsorbate's_atoms": 0.15, "at_its_closest_bonds_before_and_after": {"adsorbate Ti (which had bonds to 4 O)": [2.27, 2.24], "surface O (which had bonds to 3 Ru)": [-0.93, -1.07], "adsorbate O (which had bonds to 1 C and 1 Ti)": [-1.17, -1.14], "surface Ru (which had 1 O among its neighbours)": [0.24, 0.42]}}, "dipole_of_the_free_adsorbate_debye": 1.78, "work_function_clean_and_covered_eV": [5.29, 4.23], "d_band_centre_of_the_clean_site_from_the_fermi_level_eV": {"Ru": -1.64}, "other_relaxed_structures": [{"binding": "Its Ti is bonded to 1 O and 1 Ru of the surface; 2 of its O are each bonded to 1 Ru of the surface; 1 of its H is bonded to 1 Ru of the surface.", "closest_bonds": ["adsorbate Ti (which had bonds to 4 O) to surface Ru (which had 1 O among its neighbours), 2.64 Å", "adsorbate Ti (which had bonds to 4 O) to surface O (which had bonds to 3 Ru), 2.14 Å"], "energy_from_the_same_zero_eV": -2.68}, {"binding": "Its Ti is bonded to 1 O and 1 Ru of the surface; 2 of its O are each bonded to 1 Ru of the surface.", "closest_bonds": ["adsorbate Ti (which had bonds to 4 O) to surface Ru (which had 1 O among its neighbours), 2.66 Å", "adsorbate Ti (which had bonds to 4 O) to surface O (which had bonds to 3 Ru), 2.12 Å"], "energy_from_the_same_zero_eV": -2.66}, {"binding": "Its Ti is bonded to 1 O of the surface; 2 of its O are each bonded to 1 Ru of the surface.", "closest_bonds": ["adsorbate Ti (which had bonds to 4 O) to surface O (which had bonds to 3 Ru), 2.02 Å", "adsorbate O (which had bonds to 1 C and 1 Ti) to surface Ru (which had 1 O among its neighbours), 2.17 Å"], "energy_from_the_same_zero_eV": -2.62}], "structure": {"about": "In Å, from the slab's nearest atom, with z along the outward normal.", "cell_ang": [[14.271, 0.0, 0.0], [-7.136, 12.359, 0.0], [0.0, 0.0, 31.0]], "adsorbate": ["Ti -2.48 2.07 2.74", "C -4.10 -0.11 4.71", "C -3.91 -0.49 3.25", "C -5.04 -1.41 2.81", "O -3.86 0.70 2.44", "H -3.32 0.58 5.03", "H -5.07 0.36 4.86", "H -4.04 -1.01 5.33", "H -2.96 -1.01 3.13", "H -5.96 -0.86 2.62", "H -4.71 -2.04 1.94", "H -5.24 -2.17 3.56", "C -0.45 4.01 5.14", "C -1.45 2.91 5.42", "C -2.20 3.12 6.73", "O -2.39 2.85 4.36", "H 0.04 3.86 4.18", "H -0.96 4.98 5.12", "H 0.32 4.05 5.92", "H -0.93 1.94 5.46", "H -2.93 2.32 6.89", "H -1.51 3.12 7.57", "H -2.73 4.07 6.72", "C -4.13 5.28 3.74", "C -4.81 4.13 3.03", "C -5.52 3.18 3.97", "O -3.88 3.43 2.17", "H -4.89 5.96 4.14", "H -3.52 4.92 4.56", "H -3.50 5.85 3.06", "H -5.58 4.55 2.36", "H -6.31 3.72 4.48", "H -4.83 2.78 4.71", "H -5.97 2.35 3.41", "C -0.01 -1.20 3.68", "C 0.00 0.18 3.05", "C 1.16 1.04 3.52", "O -1.21 0.81 3.19", "H 0.95 -1.70 3.49", "H -0.81 -1.81 3.27", "H -0.15 -1.10 4.76", "H 0.19 0.00 1.92", "H 2.11 0.56 3.29", "H 1.13 2.02 3.03", "H 1.08 1.19 4.60"], "nearest_atoms_of_the_slab": ["Ru 0.00 0.00 0.00", "Ru -5.11 -1.77 0.04", "O -1.17 2.91 1.45", "Ru -4.06 3.53 0.08", "Ru -4.48 0.84 0.25", "O -5.10 6.51 1.21", "Ru -6.19 5.24 0.10", "O -2.05 -2.37 1.25", "O -6.23 1.19 1.23", "O 3.04 -0.58 1.24", "Ru -2.04 1.72 0.01", "Ru -3.13 -3.62 0.11", "Ru -7.23 -0.07 0.09", "Ru -3.48 6.17 0.10", "Ru 0.55 2.64 0.13", "Ru -2.55 -0.83 0.07", "Ru 2.51 0.97 0.11", "Ru -6.69 2.73 0.09", "Ru -5.53 -4.45 0.11", "Ru 1.98 -1.84 0.10", "Ru -1.56 4.48 0.11", "O -7.15 -4.13 1.25", "Ru -0.42 -2.68 0.10", "Ru -7.69 -2.57 0.10", "Ru 2.98 3.46 0.12", "Ru -8.59 4.39 0.11"]}}, "as_the_other_functionals_relaxed_it": {"rev-vdW-DF2": {"lattice_longer_by_percent": 0.5, "bond_from_its_Ti_to_O_ang": 2.04}, "vdW-DF2": {"lattice_longer_by_percent": 3.6, "binding": "Its Ti is bonded to 1 O of the surface; 1 of its O is bonded to 1 Ru of the surface.", "bond_from_its_Ti_to_O_ang": 2.18}}, "orbital_levels_from_the_vacuum_eV": {"about": "An empty level within 1.2 eV of the vacuum is left out.", "r²SCAN+rVV10": {"free_adsorbate": {"highest_filled": -6.15, "lowest_empty": -1.46}}}, "runs_below": "They are those on the slab with its adsorbate, and any that ran out of memory. The references' had like inputs, and are left out with their warnings. The first steps were stopped after six on purpose, which the DFT code can call a failure.", "run_times": ["relaxations with a learned potential, and not DFT (164 atoms): 63 s on one shared H100.", "search for poses with the learned potential PET-MAD-S 1.6.0 and D3 (164 atoms): 3,079 s on 16 vCPUs (AMD EPYC).", "r²SCAN+rVV10 first steps from several poses in the DFT code, 3 runs (164 atoms): 1,132 to 2,237 s each on 16 vCPUs (AMD EPYC).", "r²SCAN+rVV10 relaxation, 4 runs (164 atoms): 1,175 to 2,527 s each on 16 vCPUs (AMD EPYC, Intel Xeon).", "r²SCAN+rVV10 single point (164 atoms): 1,767 s on 60 vCPUs (AMD EPYC).", "r²SCAN+rVV10 single point, 3 runs (164 atoms): 361 to 521 s each on 32 vCPUs (AMD EPYC).", "rev-vdW-DF2 relaxation (164 atoms): 1,287 s on 16 vCPUs (Intel Xeon).", "rev-vdW-DF2 single point (164 atoms): 547 s on 32 vCPUs (Intel Xeon).", "vdW-DF2 relaxation (164 atoms): 1,824 s on 16 vCPUs (AMD EPYC).", "vdW-DF2 single point (164 atoms): 584 s on 32 vCPUs (Intel Xeon)."]}